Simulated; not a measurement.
{"material": "Fm-3m VN(100) on C2/m CuAl(001)", "family": "joints between two conductors", "design": {"substrate": "CuAl", "film": "VN", "fit": 1}, "method": "One abrupt interface between two stoichiometric slabs in vacuum, at 0 K, with the film strained to the substrate. Indices are on the axes of each space group's standard setting. Each crystal was relaxed beforehand in r²SCAN+rVV10 in VASP. The learned potential PET-MAD ranked its faces and endings, and with D3 chose the arrangement, and but for magnetic metals and some other magnets set the film's thinning and inner displacements and each slab's far face, which DFT holds as they are. r²SCAN+rVV10 in our DFT code (PAW, 480 eV, dipole correction) relaxed up to 6 Å on each side of the interface, and the same atoms of each slab alone, for up to three pairs of endings. The values are those of the pair with the highest work of separation less the cost of its two cuts, which is the potential's less what the bare slabs gain in DFT.", "check_against_measurements": {"summary": "The works were compared with published values for 30 pairs. The 6 pairs of solid elements, whose values rest on estimated surface energies, were 0.27 J/m² off (root mean square), but the 24 of a metal on a carbide, nitride or boride, mostly measured as liquid drops and then raised by 28% (the median by which the solid metals' calculated surface energies exceed their liquids' measured surface tensions), were 1.3 J/m² too high on average, and their differences hardly beat predicting none (1.15 against 1.26 J/m²). The work functions of 41 faces, nearly all of elements, were 0.31 eV off, and 0.11 eV too low on average. Works between other compounds, and the distance, are unchecked. About a fifth of the library was added after this comparison: most of its magnets, ordered alloys and semimetals, every crystal of over 24 atoms, and those with Pr, Nd or a noble gas.", "properties": {"work of separation": {"bar": "missed, with an error in a change of 1.18 J/m², against a bar of 0.45 and 1.44 for predicting no change", "least_change_taken_as_resolved": "1.45 J/m²"}, "contact potential": {"bar": "missed, with an error in a change of 0.41 eV, against a bar of 0.30 and 0.82 for predicting no change", "least_change_taken_as_resolved": "0.45 eV"}}}, "warnings": ["VN is taken to have no magnetic order, and so has no spin here, whether or not r²SCAN would give it a moment.", "Nothing tests how far the two crystals would react in time, or whether this interface could be grown. Other faces, endings or oxygen contents can give very different values."], "substrate": {"formula": "CuAl", "space_group": "C2/m", "lattice_lengths_A": [11.932, 4.062, 6.834], "face": "(001)", "cells_in_the_ending": 1, "outer_planes_before_relaxing": "CuAl₂, Cu₂ at 1.3 Å, Al₂ at 2.7 Å", "on_the_relaxed_bare_face": "each element's outermost atom lies at a depth of 0.0 Å for Cu and 0.0 Å for Al", "bare_work_function_eV": 4.04}, "film": {"formula": "VN", "space_group": "Fm-3m", "lattice_lengths_A": [4.099, 4.099, 4.099], "face": "(100)", "cells_in_the_ending": 1, "outer_planes_before_relaxing": "VN, VN at 2.0 Å", "on_the_relaxed_bare_face": "each element's outermost atom lies at a depth of 0.0 Å for N and 0.3 Å for V", "note": "The lattice lengths are the unstrained crystal's, and the bare levels the strained film's.", "bare_work_function_eV": 3.81}, "fit": "3 cells of VN(100) on 1 of CuAl(001), with [001] along [010], in 24.2 Å² and 66 atoms; the film is strained by −0.9% and −3.0% in the plane and +1.3% along its normal", "values": {"work_of_separation_J_per_m2": 2.17, "shortest_distance_across_A": 1.94, "contact_potential_eV": -0.24}, "standard_errors": {"work_of_separation_J_per_m2": 0.02, "contact_potential_eV": 0.22, "shortest_distance_across_A": 0.01}, "definitions": {"work_of_separation_J_per_m2": "The energy to part the interface into two relaxed slabs, with the film still strained.", "shortest_distance_across_A": "The shortest distance between an atom of the substrate and one of the film.", "contact_potential_eV": "The film's work function less the substrate's, on the bare faces that join.", "standard_errors": "Rough allowances for tied endings, a field in a slab, charge in r²SCAN's bands or a semimetal's gap on the k-mesh. They aren't statistical, and leave out the method's own error."}, "search": ["the learned potential PET-MAD, with D3's dispersion, relaxed 30 placings of 3 pairs of endings, and has a work of separation of 2.43 J/m² for this one", "CuAl ends, before relaxing and in one cell of its face, in CuAl₂, Cu₂ at 1.3 Å, Al₂ at 2.7 Å", "VN ends, before relaxing and in one cell of its face, in VN, VN at 2.0 Å"], "other_endings": ["in the same DFT with CuAl ending in Cu₂, Al₂ at 1.4 Å, Al at 1.7 Å, Cu₂ at 3.0 Å, which ranks 0.04 J/m² behind: contact potential −0.68 eV and work of separation 2.12 J/m², with a bare work function of 4.49 eV for CuAl and N–Cu nearest across (its joined cell's furthest atom, of V, moved 0.24 Å)", "in the same DFT with CuAl ending in Cu₂, CuAl₂ at 1.3 Å, Cu₂ at 2.7 Å, which ranks 0.18 J/m² behind: contact potential −0.98 eV and work of separation 2.11 J/m², with a bare work function of 4.79 eV for CuAl and N–Cu nearest across (its joined cell's furthest atom, of V, moved 0.25 Å)", "another pair of endings ties with the first, in this ranking or in the potential's alone, so its values could have come first"], "bonding": "shortest distance across 1.94 Å (N–Al, the film's atom first); contacts within 1.17 times their covalent radii and 0.7 Å of both atoms' shortest: N–Al 8.3 per nm² at 1.94–1.95 Å, N–Cu 4.1 per nm² at 2.05 Å", "structure": {"cell_A": [[4.062, 0.0, 0.0], [2.031, 5.966, 0.0], [0.0, 0.0, 40.96]], "symbols": "Cu Cu Al Al Al Cu Cu Al Cu Al Cu Cu Al Al Al Cu Cu Al Cu Al Cu Cu Al Al Al Cu Cu Al Cu Al V N V N V N V N V N V N V N V N V N V N V N V N V N V N V N V N V N V N", "substrate_atoms": 30, "positions_from_the_learned_potential_A": [[4.06, 2.42, 6.61], [2.03, 4.03, 6.66], [4.06, 0.18, 7.74], [2.03, 2.01, 7.81], [4.06, 4.26, 8.15], [2.03, 0.35, 9.48], [4.06, 1.96, 9.47], [2.03, 5.56, 10.7], [4.06, 4.13, 10.74], [2.03, 2.7, 10.75], [2.03, 0.35, 12.0], [4.06, 1.99, 12.07], [4.06, 4.07, 13.32], [4.06, 0.11, 13.53], [2.03, 2.12, 13.75], [2.03, 4.2, 14.99], [4.06, 5.84, 15.06], [4.06, 3.51, 16.31], [2.03, 2.06, 16.34], [4.06, 0.62, 16.36], [2.03, 4.26, 17.62], [4.06, 5.87, 17.67], [2.03, 1.99, 18.88], [4.06, 3.97, 19.08], [4.06, 0.04, 19.35], [4.06, 2.13, 20.61], [2.04, 3.77, 20.62], [2.04, 1.56, 21.82], [2.05, 5.95, 21.89], [4.08, 4.37, 21.84], [2.18, 1.89, 34.08], [4.22, 5.87, 34.35], [4.22, 1.89, 32.28], [2.19, 1.89, 32.13], [2.19, 1.89, 30.09], [4.22, 1.89, 30.09], [3.96, 1.99, 28.16], [1.96, 1.95, 27.98], [1.96, 1.93, 25.8], [4.01, 1.95, 26.0], [4.07, 1.95, 24.0], [2.02, 1.97, 23.75], [4.21, 3.88, 34.08], [4.22, 1.89, 34.35], [2.19, 3.88, 32.28], [4.22, 3.88, 32.13], [4.22, 3.88, 30.09], [2.19, 3.88, 30.09], [1.91, 3.92, 28.15], [3.99, 3.95, 27.98], [3.97, 3.95, 25.8], [1.97, 3.93, 26.0], [2.07, 3.97, 24.0], [4.07, 3.95, 23.75], [2.18, 5.87, 34.08], [2.19, 3.88, 34.35], [4.22, 5.86, 32.28], [2.19, 5.87, 32.13], [2.19, 5.87, 30.09], [4.22, 5.87, 30.09], [4.04, 5.94, 28.14], [6.08, 5.93, 28.01], [2.12, 5.92, 25.92], [4.11, 5.92, 26.02], [3.94, 5.95, 23.99], [6.02, 5.94, 23.92]], "relaxed_positions_A": [[4.06, 2.42, 6.61], [2.03, 4.03, 6.66], [4.06, 0.18, 7.74], [2.03, 2.01, 7.81], [4.06, 4.26, 8.15], [2.03, 0.35, 9.48], [4.06, 1.96, 9.47], [2.03, 5.56, 10.7], [4.06, 4.13, 10.74], [2.03, 2.7, 10.75], [2.03, 0.35, 12.0], [4.06, 1.99, 12.07], [4.06, 4.07, 13.32], [4.06, 0.11, 13.53], [2.03, 2.12, 13.75], [2.03, 4.2, 14.99], [4.06, 5.84, 15.06], [4.06, 3.51, 16.31], [2.03, 2.06, 16.34], [4.06, 0.62, 16.36], [2.03, 4.24, 17.63], [4.06, 5.88, 17.68], [2.03, 1.99, 18.91], [4.07, 3.98, 19.1], [4.06, 0.05, 19.36], [4.07, 2.12, 20.63], [2.04, 3.77, 20.65], [2.04, 1.58, 21.89], [2.05, 5.93, 21.89], [4.08, 4.33, 21.9], [1.91, 1.97, 34.21], [3.94, 5.95, 34.48], [3.95, 1.96, 32.41], [1.92, 1.96, 32.27], [1.91, 1.97, 30.22], [3.94, 1.97, 30.22], [4.0, 1.98, 28.25], [1.95, 1.96, 28.1], [1.87, 1.96, 25.9], [3.92, 1.98, 26.11], [4.1, 1.91, 24.14], [2.03, 1.98, 23.8], [3.94, 3.96, 34.21], [3.94, 1.97, 34.48], [1.92, 3.95, 32.41], [3.95, 3.95, 32.27], [3.94, 3.96, 30.22], [1.91, 3.96, 30.22], [1.94, 3.94, 28.25], [3.96, 3.96, 28.1], [3.88, 3.97, 25.89], [1.88, 3.95, 26.11], [2.1, 4.01, 24.13], [4.08, 3.93, 23.8], [1.91, 5.95, 34.21], [1.91, 3.96, 34.48], [3.95, 5.94, 32.41], [1.92, 5.94, 32.27], [1.91, 5.94, 30.22], [3.94, 5.94, 30.22], [3.96, 5.94, 28.26], [5.99, 5.94, 28.12], [2.0, 5.94, 25.98], [4.0, 5.94, 26.13], [3.94, 5.93, 24.12], [5.99, 5.95, 23.94]], "largest_force_eV_per_A": 0.079}, "run_times": ["structure search with the learned potential PET-MAD and D3 (66 atoms): 162 s on 16 vCPUs (AMD EPYC).", "r²SCAN+rVV10 relaxation of a slab in our DFT code, 8 runs (30 to 66 atoms): 55 to 1,330 s each on 16 vCPUs (AMD EPYC, Intel Xeon).", "r²SCAN+rVV10 single point of a slab in our DFT code, 7 runs (30 to 66 atoms): 26 to 316 s each on 16 vCPUs (AMD EPYC, Intel Xeon)."]}